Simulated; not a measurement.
{"formula": "C4H10O2SSn", "space_group": "Pnma", "property": "orbital make-up of the electronic states", "method": {"name": "r²SCAN+rVV10, with Löwdin's projections of the states", "program": "our DFT code", "known_error": "In our tests on 61 crystals, our DFT code and VASP agreed within 0.05 eV on a centre and 1 point on a share nine times in ten, but another choice of orbitals often changes a share by 10 to 60% of itself, and typically moves a centre by 0.1 eV, or by 0.3 for an early metal's d and 0.7 for a metal's p."}, "notes": ["Our DFT code projects the states on free atoms' orbitals, made orthogonal by Löwdin's method, and our own script averages over energy, so counts and shares are approximate.", "A shell's centre is the mean energy of the middle 80% of its filled states, over all its element's atoms, and its marks are the means around their 10% and 90% points. Its count includes its share of the bonds, so a formally empty shell has one too.", "Energies are from the valence-band top, and states are counted down to −12 eV, or −17 for Sn 5s. A shell may have gaps between its marks, so its centre is a mean and needn't be a level. Weight in a distant band can pull a mark far out, and the centre too.", "The shares of the highest filled and the lowest empty state are means over any states that are degenerate with them. Those within 0.3 eV can differ, since a flatter band nearby can outweigh that state.", "The rest of the states lies in shells that aren't named, such as most elements' outer s, or in no orbital, as between the atoms.", "These states are calculated without spin–orbit coupling, which would split Sn 5p.", "The remaining notes are on the crystal's structure and ground state.", "The gap in r²SCAN+rVV10 is typically 20 to 30% too narrow, by our tests."], "caution": "Some of these results are doubtful; see the notes after them.", "values": {"filled_shells": {"Sn 5s": {"electrons_per_atom": 1.1, "centre_eV": -6.57, "lower_mark_eV": -12.4, "upper_mark_eV": -3.6}, "Sn 5p": {"electrons_per_atom": 1.5, "centre_eV": -3.84, "lower_mark_eV": -11.4, "upper_mark_eV": -1.2}, "H 1s": {"electrons_per_atom": 0.7, "centre_eV": -5.49, "lower_mark_eV": -11.8, "upper_mark_eV": -3.3}, "C 2p": {"electrons_per_atom": 3.0, "centre_eV": -4.21, "lower_mark_eV": -6.4, "upper_mark_eV": -1.4}, "O 2p": {"electrons_per_atom": 4.7, "centre_eV": -3.69, "lower_mark_eV": -7.8, "upper_mark_eV": -1.1}, "S 3p": {"electrons_per_atom": 4.6, "centre_eV": -1.59, "lower_mark_eV": -4.4, "upper_mark_eV": -0.1}}, "shares_within_0.3_eV_of_the_valence_band_top_percent": {"S 3p": 85, "C 2p": 11, "H 1s": 1, "the rest": 2}, "shares_within_0.3_eV_of_the_conduction_band_bottom_percent": {"Sn 5s": 24, "H 1s": 20, "C 2p": 13, "S 3p": 6, "Sn 5p": 3, "O 2p": 3, "the rest": 32}, "shares_of_the_highest_filled_state_percent": {"S 3p": 84, "C 2p": 13, "the rest": 2}, "shares_of_the_lowest_empty_state_percent": {"Sn 5s": 23, "H 1s": 23, "C 2p": 10, "S 3p": 6, "O 2p": 2, "Sn 5p": 1, "the rest": 36}}, "structure": {"cell": {"a": 9.514, "b": 7.633, "c": 10.673}, "sites": [["Sn", "4c", 0.0906, 0.25, 0.1854], ["H", "4c", 0.2214, 0.25, 0.6091], ["H", "4c", 0.1759, 0.25, 0.9286], ["H", "8d", -0.0141, 0.0836, 0.8353], ["H", "8d", 0.0486, 0.0015, 0.6886], ["H", "8d", 0.1222, 0.1342, 0.4944], ["H", "8d", 0.1312, 0.5645, 0.2944], ["C", "4c", 0.1865, 0.25, 0.5121], ["C", "4c", 0.3087, 0.25, 0.4239], ["C", "8d", 0.0406, 0.5071, 0.2476], ["O", "4c", 0.2892, 0.25, 0.3068], ["O", "4c", 0.4328, 0.25, 0.4681], ["S", "4c", 0.2707, 0.25, 0.022]], "relaxed_in": "r²SCAN+rVV10", "starting_structure": "a measured one from the Crystallography Open Database"}, "ground_state": {"method": "r²SCAN+rVV10", "program": "our DFT code", "energy_above_hull_meV_per_atom": 127, "magnetic_order": "none"}, "notes_on_the_results": {"notes": ["What a shell has below the lowest energy that is counted, as in the 2s bands of N, O and F, is left out, so its count can be short. That limit may run through a band here, so the marks and centres of Sn 5p and H 1s may depend on it."]}, "run_times": {"this_property": ["Our DFT code, r²SCAN+rVV10 single point with density of states (72 atoms, 36 k-points, 288-point k-mesh for the density of states): 2.9 min on 16 vCPUs (AMD EPYC)."]}}